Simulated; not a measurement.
{"formula": "BaCaCu2Ga2", "space_group": "P-3m1", "property": "optical response and colour of a metal", "method": {"name": "r²SCAN", "program": "dft", "known_error": "In our tests on 21 metals, its reflectance near 633 nm missed the measured one by 4 percentage points in the median, but by 19 to 28 in copper, TiN and AuAl₂, and in an earlier test by 38 in VN."}, "notes": ["The spectrum is that of independent particles, without local fields or spin–orbit coupling. The free electrons' damping isn't calculated, but taken as 0.1 eV. The transitions between bands are smeared by 0.1 eV, and their lifetimes, which would smooth peaks and dips, are left out.", "A reflectance is a flat surface's at normal incidence, and the colour is that of its mirror reflection in daylight. They and ε are means over polarisations. The film is free-standing and has that mean ε, and the sunlight is AM1.5G. The sphere is far smaller than the wavelength, and a value for a range is a mean over photon energy.", "r²SCAN puts the filled d bands of Cu too high, so any transitions from them begin too low, in a true metal by some tenths of an eV.", "The lowest plasmon is taken as the first energy at which ε₁ rises through zero with an ε₂ under 2, or under 5 if that zero is sharp. The strongest peak of energy loss can lie far higher. Over 8 eV ε₁ often grazes zero, so the plasmon can be many eV wide, and another zero could have counted. Its energy hasn't been tested against measurement."], "values": {"unscreened_plasma_energy_of_free_electrons_eV": 4.51, "least_unscreened_plasma_energy_over_polarisations_eV": 2.14, "polarisation_of_plasmon_and_onset": "across c", "lowest_plasmon_eV": 10.74, "interband_onset_eV": null, "reflectance_percent": {"450 nm": 59, "550 nm": 70, "633 nm": 67, "650 nm": 67}, "permittivity_at_633_nm": {"ε1": -7.8, "ε2": 12}, "interband_ε2": {"0.5 eV": 39, "0.75 eV": 23, "1 eV": 24, "1.25 eV": 30, "1.5 eV": 21, "2 eV": 12, "3 eV": 4.4, "5 eV": 4.9}, "plasmonic_quality_−ε1/ε2_at_633_nm": 0.63, "colour_CIELAB": {"L*": 86, "a*": -6, "b*": 9, "C*": 10}, "sunlight_absorbed_by_an_opaque_piece_percent": 35, "daylight_through_a_10_nm_film_percent": 36, "width_of_hyperbolic_range_eV": 0.0, "absorption_of_a_small_sphere_in_water_um2_per_um3": {"400 to 700 nm": 37, "700 to 1350 nm": 4.6}, "mean_interband_ε2_from_800_to_2500_nm": 25}, "structure": {"cell": {"a": 4.409, "c": 8.255}, "sites": [["Ba", "1a", 0, 0, 0], ["Ca", "1b", 0, 0, 0.5], ["Cu", "2d", "1/3", "2/3", 0.302], ["Ga", "2d", "1/3", "2/3", 0.7036]], "relaxed_in": "r²SCAN", "starting_structure": "a calculated one from the Alexandria database"}, "ground_state": {"method": "r²SCAN", "program": "dft", "energy_above_hull_meV_per_atom": 79, "magnetic_order": "none"}, "notes_on_the_results": {"notes": ["The free electrons' plasma energy is 4.51 eV (5.3 across c and 2.1 along c). The plasmon is given for light polarised across c, where the crystal conducts best. That polarisation's ε₁ first rises through zero at 3.12 eV, but with an ε₂ of 3.0 that is too damped to count as a plasmon. With such a loss a zero counts only if its width is under a fifth of its energy, and this one's width is 0.78 eV. The lowest zero that is sharp, or has little loss, is the plasmon at 10.74 eV. By axis, the lowest plasmons are: none under 8 eV (a zero at 3.12 eV is too damped) across c and 5.86 eV (a zero at 0.74 eV is too damped) along c.", "Up to 8 eV, the mean ε₂ of the transitions between bands has local peaks of 30 at 1.2 eV, 7.1 at 3.6 eV and 3.6 at 6.6 eV. For light polarised across c, the ε₂ of the transitions between bands is already over 1 at 0.3 eV, the lowest energy that is looked at, so no onset is given. A clear window, in which it stays under 1 just above the plasmon, is looked for only where the plasmon lies under 5 eV.", "At 633 nm, by axis, ε is −13 + 9.2i across c and 3.4 + 19i along c. Depending on the polarisation, it reflects 76% across c and 50% along c, a contrast of 26 points.", "Between 0.5 and 5 eV, a small sphere of it in water absorbs with its most prominent peak at 2.73 eV, where its cross-section for each volume is 91 μm² per μm³ and ε is −3.4 + 2.3i for the polarisation that absorbs most. The sphere's plasmon needs ε₁ near −3.5 and a small ε₂.", "From 0.74 eV to 2.14 eV, ε₁ is negative for one polarisation and positive for another, and that is the widest of several such stretches. But to count as hyperbolic it has to be larger in size than ε₂ in both, and no such range is 0.05 eV wide. Within that stretch it comes nearest at 1.26 eV, where ε is −19 + 35i across c and 12 + 22i along c."]}, "run_times": {"this_property": ["r²SCAN single point with independent-particle optics (6 atoms, 576 k-points, 93 bands, k·p interpolation between the k-points): 74 s on 4 vCPUs (Intel Xeon)."]}}